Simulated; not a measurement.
{"formula": "SrCaO2", "space_group": "I4_1/amd", "property": "Seebeck coefficient against doping and temperature", "of": {"carriers": "electrons"}, "method": {"name": "Boltzmann equation at a constant relaxation time, on r²SCAN's bands with spin–orbit coupling", "program": "The DFT code and BoltzTraP2 26.3.1", "known_error": "In our only tests with gaps over 1 eV in r²SCAN, on three oxides and TiCoSb, whose gaps reach 2.2 eV, it fell short of all 14 measured coefficients, typically by a third."}, "notes": ["BoltzTraP2 interpolated the bands from 181 k-points that symmetry leaves distinct, and misses further points near the edges by about 1 meV.", "Each mass is that of one parabolic band with as many electrons and the same conductivity or Seebeck coefficient.", "The values without an axis are for grains of all orientations side by side.", "While one sign of carrier conducts, the coefficient depends on how the relaxation time changes with energy, and not on its length. The second set of values has scattering in proportion to the density of states, which in doped crystals missed measurements by more, nearly always falling short, and sometimes had the wrong sign.", "Doping only moves the Fermi level in the static crystal's bands, which is crude at 10²¹ per cm³. Phonon drag and polarons are left out, and whether the crystal can be so doped or so heated isn't calculated.", "The remaining notes are on the crystal's structure and ground state.", "The gap in r²SCAN is typically 20 to 30% too narrow, by our tests."], "caution": "The crystal's structure or ground state is in some doubt; see the notes after the results.", "structure": {"origin_choice": 2, "cell": {"a": 5, "c": 9.926}, "sites": [["Sr", "4a", 0, 0.75, 0.125], ["Ca", "4b", 0, 0.25, 0.375], ["O", "8e", 0, 0.25, 0.1351]], "relaxed_in": "r²SCAN", "starting_structure": "a calculated one from the Alexandria database"}, "values": {"net_doping_per_cm3": [1e+18, 1e+19, 1e+20, 1e+21], "seebeck_coefficient_microvolt_per_K": {"300 K": [-464, -275, -135, -41], "600 K": [-596, -400, -219, -76], "900 K": [-662, -464, -273, -106]}, "seebeck_coefficient_with_scattering_by_density_of_states_microvolt_per_K": {"300 K": [-377, -188, -60, -28], "600 K": [-495, -301, -138, -51], "900 K": [-574, -378, -198, -73]}, "seebeck_coefficient_by_axis_microvolt_per_K": {"a": {"300 K": [-456, -266, -126, -39], "600 K": [-585, -389, -210, -76], "900 K": [-654, -456, -266, -107]}, "c": {"300 K": [-504, -316, -164, -43], "600 K": [-633, -435, -244, -77], "900 K": [-683, -485, -289, -104]}}, "conductivity_over_relaxation_time_1e18_per_ohm_m_s": {"300 K": [0.051, 0.5, 4.9, 48], "600 K": [0.049, 0.49, 4.9, 47], "900 K": [0.048, 0.48, 4.8, 46]}, "conductivity_over_relaxation_time_by_axis_1e18_per_ohm_m_s": {"a": {"300 K": [0.063, 0.62, 5.6, 48], "600 K": [0.056, 0.56, 5.3, 48], "900 K": [0.052, 0.52, 5.1, 47]}, "c": {"300 K": [0.026, 0.27, 3.5, 47], "600 K": [0.035, 0.36, 3.9, 46], "900 K": [0.04, 0.4, 4.1, 44]}}, "fermi_level_above_the_conduction_band_bottom_eV": {"300 K": [-0.07, 0.0, 0.09, 0.32], "600 K": [-0.2, -0.08, 0.06, 0.31], "900 K": [-0.37, -0.19, 0.0, 0.29]}, "conductivity_mass_in_electron_masses": {"300 K": [0.56, 0.56, 0.57, 0.59], "600 K": [0.57, 0.57, 0.58, 0.6], "900 K": [0.59, 0.59, 0.59, 0.61]}, "seebeck_mass_in_electron_masses": {"300 K": [0.79, 0.83, 1.1, 1.4], "600 K": [1.1, 1.1, 1.2, 1.3], "900 K": [1.2, 1.2, 1.3, 1.3]}, "highest_power_factor_over_relaxation_time_1e10_W_per_m_K2_s": {"300 K": 10, "600 K": 31, "900 K": 55}, "doping_at_that_power_factor_per_cm3": {"300 K": 2e+20, "600 K": 5e+20, "900 K": 6e+20}, "seebeck_coefficient_at_that_power_factor_microvolt_per_K": {"300 K": -94, "600 K": -118, "900 K": -136}, "with_a_coefficient_of_at_least_100_microvolt_per_K": {"highest_power_factor_over_relaxation_time_1e10_W_per_m_K2_s": {"300 K": 10}, "doping_at_that_power_factor_per_cm3": {"300 K": 2e+20}, "seebeck_coefficient_at_that_power_factor_microvolt_per_K": {"300 K": -101}}, "gap_of_these_bands_eV": 3.94}, "ground_state": {"method": "r²SCAN", "program": "dft", "energy_above_hull_meV_per_atom": 35, "magnetic_order": "none"}, "notes_on_the_results": {"notes": ["The bands have a gap of 3.94 eV, against a gap of 3.96 eV without spin–orbit coupling.", "Within 0.3 eV of their bottom, the conduction bands have minima at Γ (one valley) and at the zone-boundary point k = (0, 0, 1) (one valley, shared by 2 bands, 0.08 eV higher). Here k is in the reciprocal axes of the conventional cell. Valleys with a barrier of under 15 meV between them count as one.", "The highest power factor is sought among the dopings of 10¹⁷ to 10²¹ per cm³ that give the coefficient the carriers' own sign, and leave the Fermi level within 0.5 eV of the gap. At 300 K its coefficient is under 100 μV/K in size, so the carriers' own conduction of heat would leave a poor thermoelectric.", "The remaining notes are on the crystal's structure and ground state.", "Another structure of this formula, one from Alexandria in space group R-3m, lies 6 meV per atom below the crystal."]}, "run_times": {"this_property": ["r²SCAN+SOC single point with band energies, 3 runs (8 atoms, 75 k-points): from 7 s (bands at 33 k-points) to 13 s (bands at 132 k-points) on 16 vCPUs (AMD EPYC), summing to 28 s.", "BoltzTraP2, band interpolation and Boltzmann transport (8 atoms, 16 bands, 181 irreducible k-points): 9 s on 4 vCPUs (AMD EPYC).", "BoltzTraP2, band interpolation and search for valleys (8 atoms, 16 bands, 181 irreducible k-points): 4 s on 4 vCPUs (AMD EPYC).", "Together these used 8.3 vCPU-minutes."]}}